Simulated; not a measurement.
{"formula": "MoSeS", "space_group": "P-3m1", "property": "doping limits", "method": {"name": "r²SCAN+rVV10 supercells of the charged native defects, at one k-point, corrected for their size, and set against HSE06's band edges", "program": "VASP 6.6.1, with our DFT code for the band edges and the permittivity, and pydefect 0.10.1 for the correction", "known_error": "Where two crystals' limits differed by 0.75 eV or more, the one with the lower value had reached the higher measured carrier density in 26 of 26 p-type pairs, mostly against three oxides, and 36 of 47 n-type ones, and in wide gaps the limits can be too hopeful by 0.7 eV or more."}, "notes": ["The limits are from vacancies of Mo, Se and S; interstitial Mo, Se and S; the antisites S on Mo, Se on Mo, Mo on S and Mo on Se. Net charges are in brackets, with any spin. With its electrons paired, each is taken at its usual charges, or, if it has none, at growing charges of both signs, up to one that is too great for it, and beyond 4 only as far as its ions' full charges lead. Unpaired electrons are tried where one of those states has a level for them. A listed state needn't be the defect's stable one anywhere in the gap, and at a high charge may include carriers that the host traps beside it. The supercell has 54 atoms, and its images lie 9.7 Å apart. There, at one mean-value k-point, away from Γ, VASP relaxed 84 defect structures with PBEsol, and then, with r²SCAN+rVV10, each defect's best at each charge that it held. A relaxation stops, often at its first step in the second functional, once it is predicted to gain under 4 meV more in the first or 8 meV in the second, and that gain is counted. One that runs out of steps may have up to 50 meV left. The size correction (after Kumagai and Oba) uses a static permittivity of 6.1 to 15.8 by axis.", "A limit is the Fermi level at which the first of these native defects costs nothing, and says nothing of whether a dopant dissolves or is shallow."], "caution": "Some of these results are doubtful; see the notes after them.", "structure": {"cell": {"a": 3.241, "c": 12.871}, "sites": [["Mo", "2c", 0, 0, 0.2375], ["Se", "2d", "1/3", "2/3", 0.3688], ["S", "2d", "1/3", "2/3", 0.1193]], "relaxed_in": "r²SCAN+rVV10", "starting_structure": "a calculated one from the Materials Project"}, "values": {"host_band_gap_eV": 1.29, "p_type_limit_above_valence_band_eV": -2.18, "n_type_limit_below_conduction_band_eV": -0.91, "growth_for_these_limits": "the best for each doping", "are_only_lower_bounds": true}, "ground_state": {"method": "r²SCAN+rVV10", "program": "our DFT code", "energy_above_hull_meV_per_atom": 16, "magnetic_order": "none"}, "notes_on_the_results": {"notes": ["Aligned by the mean electrostatic potential, HSE06's valence-band top lies 0.25 eV below r²SCAN+rVV10's, and its conduction-band bottom 0.19 eV above r²SCAN+rVV10's, whose gap is 0.86 eV with the supercell's settings. The chemical potentials are bounded by the crystal's competing phases, calculated in our DFT code with r²SCAN+rVV10 at 0 K. Any lower form of its own formula is ignored. These energies put the crystal 16 meV per atom above its competing phases of other formulas, which is within the functional's error, so it is taken as level with them, which narrows the chemical potentials' range or fixes them.", "p-type limit: −2.18 eV, counted from the valence-band top into the gap, and so inside the band. Only with the Fermi level there would interstitial Mo (2+) cost nothing. This is with chemical potentials, counted from the elements at 0 K, of −2.27 eV for Mo, 0.00 eV for Se and −0.35 eV for S, in equilibrium with elemental Se, solid MoS₂ from the Materials Project and solid Mo₃Se₄S₂ from our own calculations. The limit depends on how stable solid Mo₃Se₄S₂ really is, for which only a predicted structure was used.", "In that growth, with the Fermi level at the valence-band top, the formation energies, in the order in which the donors would pin it, are 4.35 eV for interstitial Mo (2+), 6.84 eV for Mo on S (2+), 3.71 eV for Se on Mo (+, spin 1/2), 7.92 eV for Mo on Se (2+), 4.80 eV for interstitial Mo (+, spin 1/2), 6.37 eV for Mo on S (+, spin 1/2) and 7.38 eV for Mo on Se (+, spin 1/2). Where a defect costs more at a greater charge, by these energies it never takes that charge with the Fermi level in the gap. Interstitial Mo (2+) has 6 Se at 2.52 Å.", "n-type limit: −0.91 eV, counted from the conduction-band bottom into the gap, and so inside the band. Only with the Fermi level there would the Se vacancy (2−) and the Mo vacancy (4−) cost nothing. This is with chemical potentials, counted from the elements at 0 K, of −1.23 eV for Mo, −0.52 eV for Se and −0.87 eV for S, in equilibrium with solid MoS₂ from the Materials Project and solid Mo₃Se₄S₂ from our own calculations. The limit depends on how stable solid Mo₃Se₄S₂ really is, for which only a predicted structure was used.", "In that growth, with the Fermi level at the conduction-band bottom, the formation energies, in the order in which the acceptors would pin it, are 1.81 eV for the Se vacancy (2−), 3.62 eV for the Mo vacancy (4−), 2.20 eV for the S vacancy (2−), 3.55 eV for the Mo vacancy (3−, spin 3/2), 1.72 eV for the Se vacancy (−, spin 1/2), 3.69 eV for the Mo vacancy (2−, spin 1), 3.71 eV for interstitial S (2−), 3.76 eV for interstitial Se (2−), 2.06 eV for the S vacancy (−, spin 1/2), 4.26 eV for Se on Mo (2−), 4.67 eV for S on Mo (2−), 6.11 eV for Mo on S (2−), 4.17 eV for the Mo vacancy (−, spin 3/2), 4.38 eV for Se on Mo (−, spin 1/2), 4.84 eV for S on Mo (−, spin 1/2) and 5.51 eV for Mo on S (−, spin 1/2). Where a defect costs more at a greater charge, by these energies it never takes that charge with the Fermi level in the gap. For interstitial S (−) and interstitial Se (−) there is only a rough estimate from PBEsol, by which each would pin the Fermi level later. Around the Se vacancy (2−), its 3 nearest Mo (at first 2.52 Å away) move about 0.05 Å inwards.", "The S vacancy (2+), the S vacancy (+), the Se vacancy (2+), the Se vacancy (+), interstitial Mo (4+), interstitial Mo (3+), S on Mo (2+), S on Mo (4+), S on Mo (+), S on Mo (3+), Se on Mo (2+), Se on Mo (4+), Se on Mo (3+), Mo on S (4+), Mo on S (3+), Mo on Se (4+) and Mo on Se (3+) are left out, since each doesn't hold that charge here, and takes electrons from the valence band or from distant atoms. S on Mo (4−), S on Mo (3−), Se on Mo (4−), Se on Mo (3−), Mo on S (4−), Mo on S (3−), Mo on Se (2−), Mo on Se (4−), Mo on Se (−) and Mo on Se (3−) are left out, since each doesn't hold that charge here, and gives electrons to the conduction band or to distant atoms. Whether a defect holds a charge was tested only in PBEsol or r²SCAN, so a state that is left out might be held with the Fermi level between r²SCAN's band edge and HSE06's. Both limits lie beyond r²SCAN's own band edges, so such a state could pin the Fermi level sooner. A hole or an electron in a wide orbital that is made of a band's own states is taken to move with that band's edge from r²SCAN to HSE06. The formation energies above include that change, which is 0.25 eV for Se on Mo (+, spin 1/2), 0.50 eV for Mo on S (2+), 0.25 eV for Mo on S (+, spin 1/2), 1.00 eV for Mo on Se (2+), 0.75 eV for Mo on Se (+, spin 1/2), 0.37 eV for Mo on S (2−) and 0.37 eV for Mo on S (−, spin 1/2). Far inside a band, a charge state that wasn't calculated can form first. So may one that the defect doesn't hold at the band's edge. Such a limit can therefore be too hopeful, by up to about 1 eV.", "A separate study of Se on Mo found a state at a charge of +2 that isn't counted here. In the same growth it would put the p-type limit at −1.99 eV, so the one that is given may be too hopeful.", "The remaining notes are on the crystal's structure and ground state.", "At its size, the gap in r²SCAN+rVV10 is typically 20 to 40% too narrow, by our tests, and can be under half the real one."]}, "run_times": {"this_property": ["Our DFT code, r²SCAN single point, 2 runs (6 atoms): 4 s (98 k-points) and 16 s (432 k-points) on 4 vCPUs.", "Our DFT code, r²SCAN single point with band energies, 4 runs (6 atoms, 225 k-points): from 3 s (bands at 21 k-points) to 8 s (bands at 31 k-points) on 4 vCPUs, summing to 25 s.", "Our DFT code, HSE06 single point with band energies (6 atoms, 225 k-points, bands at 3 k-points): 1.7 min on 16 vCPUs (Intel Xeon).", "Our DFT code, HSE06 single point (6 atoms, 225 k-points): 18 s on 16 vCPUs (AMD EPYC).", "Our DFT code, r²SCAN DFPT Γ-point phonons, permittivity and Born charges with their ground state (6 atoms, 225 k-points, further k-points of its own for the field's response): 49 s on 4 vCPUs (Intel Xeon 6975P-C).", "pydefect, finite-size charge corrections, 114 runs: 1 to 5 s each on 4 vCPUs, summing to 4.0 min.", "Its runs, timed or not, include those on the perfect crystal, and any on an element, but not those behind its hull of competing phases."]}}